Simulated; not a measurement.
{"formula": "BiIn3S6", "space_group": "P2_1/m", "property": "surface energy and band edges", "of": {"face": "(1 0 -1)", "termination": "S, with In at 0.65 Å and S at 1.51 Å beneath it as cut"}, "method": {"name": "r²SCAN+rVV10 on a slab, with HSE06 for the band edges that are marked so", "program": "dft", "known_error": "In our tests on ten faces, ionisation energies were on average 0.4 eV off in HSE06 and 0.8 in r²SCAN, and up to 1.1 and 1.7 too low (MgO), and seven faces' affinities 0.3 and 0.4 eV off on average, and up to 0.9 and 1.2; the surface energy is untested."}, "notes": ["The band edges are the crystal's own, and leave out the face's states in the gap.", "The cut isn't flat, but goes round some atoms.", "The cut breaks 8.4 Bi–S (2.86 Å) and 4.2 In–S (2.51 Å) bonds per nm², for the two new faces together.", "The slab is bare and stoichiometric. A learned potential (PET-OMat) chose its cut and starting positions, from which r²SCAN+rVV10 relaxed it, with its middle held. A reconstruction may have been missed.", "The remaining notes are on the crystal's structure and ground state.", "Without spin–orbit coupling, the gap in r²SCAN+rVV10 of a compound of Pb, Bi or Po can be far wider than the real one, as it is in PbTe and Bi₂Te₃.", "With spin–orbit coupling a gap in r²SCAN+rVV10 is usually too narrow, so it needn't be nearer the real one than the gap without."], "caution": "Some of these results are doubtful; see the notes after them.", "values": {"surface_energy_J_per_m2": 0.74, "ionisation_energy_eV": 6.18, "electron_affinity_eV": 4.3, "ionisation_energy_hse06_eV": 6.46, "electron_affinity_hse06_eV": 4.12, "gap_at_face_eV": 1.52, "empty_surface_states_below_conduction_bottom_eV": 0.36, "tensile_surface_stress_averaged_over_directions_N_per_m": 0.6, "outer_atoms_move_out_from_slab_middle_A": {"S": -0.15}}, "structure": {"cell": {"a": 10.711, "b": 3.869, "c": 12.47, "beta": 116.81}, "sites": [["Bi", "2e", 0.1004, 0.25, 0.4104], ["In", "2e", 0.2775, 0.25, 0.7884], ["In", "2e", 0.4703, 0.25, 0.3624], ["In", "2e", 0.8807, 0.25, 0.0341], ["S", "2e", 0.0267, 0.25, 0.763], ["S", "2e", 0.1518, 0.25, 0.1072], ["S", "2e", 0.4869, 0.25, 0.7484], ["S", "2e", 0.6606, 0.25, 0.5795], ["S", "2e", 0.664, 0.25, 0.0651], ["S", "2e", 0.8494, 0.25, 0.4053]], "relaxed_in": "r²SCAN+rVV10", "starting_structure": "a calculated one from the Alexandria database", "slab": {"atoms": 60, "thickness_A": 29.2, "surface_cell": {"a": 3.87, "b": 12.24, "gamma": 90.0}}}, "ground_state": {"method": "r²SCAN+rVV10", "program": "dft", "energy_above_hull_meV_per_atom": 25, "magnetic_order": "none"}, "notes_on_the_results": {"notes": ["The surface energy isn't converged with thickness: a thinner slab gives 0.81 J/m².", "The surface stress isn't converged with thickness: a thinner slab gives 1.0 N/m.", "The values leave out spin–orbit coupling, which takes the crystal's gap from 1.88 to 1.56 eV, and can move both band edges.", "Another cut of this face gives 0.59 J/m²."]}, "run_times": {"this_property": ["The learned potential PET-OMat, first guess at the structure, which DFT may not use (20 atoms): 12 s on 4 vCPUs (AMD EPYC).", "The learned potential PET-OMat, screening and relaxations of candidate slabs, 3 runs (at most 128 atoms): from 96 s (1 face) to 5.6 min (12 faces) on 16 vCPUs (Intel Xeon), summing to 8.9 min.", "r²SCAN+rVV10 relaxation in a fixed cell (40 atoms, 10 k-points, cell with vacuum, 11 steps): 5 s on one H100 GPU.", "r²SCAN+rVV10 relaxation in a fixed cell, 6 runs (cell with vacuum): from 22 s (40 atoms, 5 k-points, 8 steps) to 98 s (60 atoms, 12 k-points, 8 steps) on 16 vCPUs, summing to 5.0 min.", "r²SCAN+rVV10 single point, 8 runs: from 11 s (20 atoms, 36 k-points) to 1.8 min (60 atoms, 16 k-points, cell with vacuum) on 4 vCPUs, summing to 6.5 min.", "r²SCAN+rVV10 single point, 4 runs (12 k-points, cell with vacuum): from 21 s (40 atoms) to 35 s (60 atoms) on 16 vCPUs (AMD EPYC), summing to 1.8 min.", "r²SCAN+rVV10 single point with band energies, 3 runs (60 atoms, cell with vacuum): from 68 s (12 k-points, bands at 21 k-points) to 85 s (16 k-points, bands at 15 k-points) on 16 vCPUs (AMD EPYC), summing to 3.9 min.", "r²SCAN+rVV10 single point with band energies (20 atoms, 18 k-points, bands at 1 k-point): 7 s on 4 vCPUs (AMD EPYC).", "HSE06 single point with band energies (20 atoms, 18 k-points, bands at 6 k-points): 41 s on 16 vCPUs (AMD EPYC).", "HSE06 single point, 2 runs (40 atoms, 4 k-points, cell with vacuum): 7.3 to 7.6 min each on 16 vCPUs (AMD EPYC).", "Together these used 9.8 vCPU-hours and 5 s of an H100.", "These runs were for 4 cuts of its faces together."]}}